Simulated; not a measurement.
{"material": "amorphous Hf₆₀Ti₄₀ oxide", "nominal_atomic_percent": {"Hf": 20.0, "O": 66.67, "Ti": 13.33}, "how_its_cells_were_made": "The learned potential PET-MAD-S 1.6 cooled 6 melts of about 100 atoms (starting temperature 4100 to 4400 K) at 89 to 97 K/ps, with its pressure corrected to DFT's, to 45% of their starting temperature, and then to 300 K in a few ps. VASP, in r²SCAN+rVV10 without spin, then relaxed each glass's atoms and volume at 0 K. Springs kept the hot anions from pairing. So fast a quench leaves more disorder than a real glass has, and the composition may really crystallise or unmix.", "cell": "Number 2 of 6. One cell's values scatter about the glass's.", "atoms_in_the_cell": {"Hf": 20, "O": 68, "Ti": 14}, "structure": {"method": "A learned potential's quench, last relaxed in r²SCAN+rVV10 by our DFT code.", "cubic_cell_side_angstrom": 10.802, "positions_angstrom": {"Hf": [[8.75, 9.92, 5.58], [5.08, 5.83, 8.67], [7.24, 0.73, 9.85], [0.61, 6.44, 10.29], [5.74, 0.9, 2.15], [9.81, 4.64, 2.33], [2.26, 0.18, 8.81], [7.57, 6.35, 5.29], [5.13, 8.91, 10.03], [2.45, 3.76, 3.26], [9.42, 3.68, 10.35], [3.2, 3.43, 0.03], [0.52, 7.82, 6.73], [2.57, 1.97, 5.88], [0.76, 1.4, 0.57], [10.16, 1.97, 7.63], [3.64, 7.0, 5.09], [3.84, 6.7, 1.37], [10.62, 4.44, 5.35], [4.93, 4.26, 5.62]], "O": [[4.87, 4.14, 9.87], [6.99, 5.57, 9.82], [9.1, 5.74, 6.65], [1.14, 5.9, 5.97], [1.16, 6.67, 8.34], [2.23, 4.67, 9.48], [6.02, 1.84, 8.62], [6.46, 9.92, 2.79], [7.79, 7.78, 3.91], [3.57, 7.74, 3.19], [5.81, 10.62, 0.28], [6.11, 10.17, 8.48], [6.86, 10.62, 6.19], [8.95, 0.3, 4.01], [2.63, 1.62, 10.16], [3.48, 5.16, 4.38], [2.02, 2.56, 1.64], [1.58, 9.51, 7.41], [0.73, 4.81, 3.37], [8.2, 9.63, 10.27], [10.04, 8.34, 5.17], [5.08, 2.63, 1.09], [9.11, 9.02, 2.1], [5.8, 7.72, 8.38], [10.37, 0.28, 1.75], [0.08, 4.83, 0.59], [10.57, 8.3, 10.63], [6.08, 2.44, 5.99], [0.01, 2.43, 9.7], [3.81, 0.56, 7.1], [4.01, 0.22, 2.78], [3.27, 4.74, 1.61], [2.37, 0.16, 4.91], [8.72, 3.48, 8.39], [1.21, 2.94, 4.83], [6.7, 7.97, 0.66], [4.12, 8.82, 1.06], [3.4, 3.57, 6.93], [7.8, 0.71, 1.24], [6.94, 4.4, 4.66], [4.42, 6.9, 10.24], [4.53, 8.81, 5.98], [5.87, 5.55, 1.41], [3.88, 2.74, 4.44], [2.02, 6.98, 0.72], [2.06, 8.24, 5.38], [9.0, 0.7, 8.87], [0.52, 3.87, 7.28], [0.51, 8.15, 2.79], [8.05, 4.43, 1.14], [9.85, 0.3, 6.55], [7.51, 2.68, 10.46], [9.19, 2.92, 6.01], [3.72, 6.0, 7.11], [9.09, 6.53, 1.75], [7.01, 1.91, 3.34], [9.5, 5.65, 9.51], [7.58, 8.13, 6.41], [1.34, 1.43, 7.43], [5.55, 6.37, 5.19], [9.18, 3.12, 3.59], [3.51, 9.57, 9.27], [9.82, 8.64, 7.92], [6.47, 5.13, 7.28], [1.79, 10.23, 1.38], [9.35, 5.75, 4.16], [9.99, 2.63, 1.33], [0.55, 10.66, 9.85]], "Ti": [[5.68, 1.01, 7.16], [7.44, 6.29, 0.75], [2.85, 9.76, 6.08], [3.17, 9.53, 2.38], [8.98, 1.4, 2.58], [7.49, 9.51, 1.43], [1.96, 4.98, 7.63], [6.26, 3.85, 0.36], [8.24, 5.18, 8.17], [0.15, 9.23, 1.46], [9.51, 7.6, 3.36], [9.76, 9.69, 9.34], [7.67, 2.78, 4.86], [6.11, 8.93, 7.01]]}}, "density": {"method": "The volume that VASP's r²SCAN+rVV10 gave after the learned potential's quench.", "known_error": "It was 4% from the measured density (root mean square) in 45 oxide glasses and dense films.", "g_per_cm3": 7.02}, "thermal_conductivity": {"method": "Calculated by the harmonic theory of Allen and Feldman, in r²SCAN+rVV10 without spin, by our plane-wave PAW DFT code. That relaxed the cell's atoms again at its volume, to 0.003 eV/Å, and found its force constants by perturbation theory, at 500 eV and Γ. They were interpolated to 4×4×4 wavevectors, with the long-ranged forces of the Born charges. A mode's diffusivity sums its couplings to the others by the heat flux, and we gave that sum's delta function a Gaussian's standard deviation of 1.1 meV, which is four spacings of the lower half of the modes. The modes have Bose–Einstein statistics, and the structure is frozen at every temperature. Anharmonicity, the long free paths of sound waves, any electrons' heat and a film's interfaces are left out.", "known_error": "It usually reads low, and it failed its check on films. For about 55 bulk oxide glasses at room temperature, it gave a median 0.8 of the measured value, and 0.65 to 1.1 for eight in ten. About a quarter of those were measured as diffusivities, which we multiplied by our own heat capacities. For 19 oxide and nitride films the median was 0.8 too, but that range was 0.5 to 1.6, and it predicted the changes between one laboratory's films no better than assuming none. In–Zn and In–Ga–Zn oxides read 0.45 to 0.75, and no oxide of Hf or Zr could be checked. Other temperatures are nearly unchecked, and the cold values can be much lower still, as Si₃N₄'s was at 100 K.", "at_300_k_w_per_m_k": 0.841, "along_x_y_and_z_at_300_k_w_per_m_k": [0.795, 0.889, 0.839], "by_temperature_w_per_m_k": {"100 K": 0.394, "150 K": 0.556, "200 K": 0.68, "250 K": 0.773, "300 K": 0.841, "400 K": 0.928, "500 K": 0.977, "600 K": 1.01}}, "dielectric_response": {"method": "Perturbation theory in r²SCAN+rVV10 by our DFT code, on a shifted 2×2×2 mesh, with the ions' part from the harmonic modes at Γ. One soft mode can dominate that part in a cell.", "known_error": "These weren't themselves checked against measurements. In 356 oxide cells both constants were a median 2% above those of a method in VASP, whose static constant erred by about 25% against measured oxides. That one was 1.6 to 1.8 times too high for five of nine films with much La or Zr, and only 0.4 to 0.6 of the four highest measured constants, those of Nb₂O₅, SrTa₂O₆, LaLuO₃ and a bismuth borate.", "electronic_dielectric_constant": 4.59, "static_dielectric_constant": 19.0, "mean_born_charges_e": {"Hf": 5.21, "O": -2.49, "Ti": 4.64}}, "run_times": ["r²SCAN+rVV10 relaxation, perturbation theory with a field and Allen–Feldman sums in our DFT code (102 atoms): 848 s on 16 vCPUs (AMD EPYC)."]}